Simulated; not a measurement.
{"material": "amorphous SiO₂/largely crystalline HfO₂ with an oxide layer of 75% Ac and 25% Pm", "family": "dipole layers between amorphous silica and largely crystalline hafnia", "design": {"dopant": "Ac", "codopant": "Pm", "share": 25}, "added_cations_1e14_per_cm2": {"Ac": 5.44, "Pm": 1.81}, "method": "Learned potentials made this structure. NEP89 quenched the two films, and PET-MAD relaxed them, and then, with every mass set to 25 u, melted the middle of the stack at 5000 K, held it at 3200 K for 4.5 ps, cooled it to 1400 K in 9 ps and then to 100 K, and relaxed it. r²SCAN in our DFT code at 500 eV (PAW, Γ point, dipole correction) then relaxed it for up to 12 steps, towards 0.12 eV/Å. Atoms tagged 0 stayed where the potentials put them, and those tagged 2 moved as one body. The undoped stacks' and crystalline oxides' values were calculated beforehand in our DFT code, with the same PAW files. A threshold shift is the vacuum step of a blank, which is the same stack with a layer of HfO₂, less this stack's. The learned potential is poor for open 4f shells, so it melted La in place of Pm, and only the DFT relaxation tells the two apart. There Pm is trivalent, with its 4f electrons held in the core, so their levels are left out of the gap.", "check_against_measurements": "This method missed its check: for six elements, differences between mean shifts were 0.32 V off, where 0.25 was allowed and predicting no change gives 0.44. That supports a large change's direction, and not its size. The other quantities are unchecked. No measured shift was compared for Ac. No measured shift was compared for Pm.", "limits": "There is no silicon channel, gate metal or fixed charge, and the layer was put at the interface by hand. The potentials have no explicit long-range electrostatics. PET-MAD's energies favour large dipoles more than r²SCAN's do, so it probably exaggerates differences between layers. The slab's free faces can set its gap. The melt's height is fixed by an assumed volume for each oxide, which the added thickness mostly repeats.", "note": "This is one small glass. Its step scatters from glass to glass by 0.6 to 1.2 V, depending on the layer, so only the mean of many is a prediction. A state's shares are as our DFT code divides it among the atoms, and another division would give other shares.", "caution": "Some of these results are doubtful; see the notes after them.", "zero_of_the_shifts": "The blank only adds HfO₂ to HfO₂, which should shift nothing, yet its vacuum step lies 0.26 ± 0.05 V from that of the stack with no layer, for an unknown cause. So the zero of these shifts is unsure by about that much, and those from the blank were mostly more negative than the measured ones.", "threshold_shift_of_all_cells_V": {"mean": -0.536, "standard_error": 0.059, "cells": 127, "mean_from_the_stack_with_no_layer": -0.267}, "r2SCAN": {"vacuum_step_hafnia_less_silica_eV": 0.62, "slab_gap_eV": 3.226, "highest_filled_state_shares": {"O": 0.88, "Si": 0.0, "Hf": 0.01, "Pm": 0.01, "Ac": 0.1}, "lowest_empty_state_shares": {"O": 0.73, "Si": 0.23, "Hf": 0.0, "Pm": 0.0, "Ac": 0.04}, "threshold_shift_V": -2.113, "largest_force_left_eV_per_angstrom": 0.118, "dopants": {"Ac": {"effective_coordination_number": 4.77, "oxygen_bond_angstrom": 2.457, "share_of_its_oxygens_on_Si": 0.06, "share_of_its_oxygens_on_Hf": 0.61}, "Pm": {"effective_coordination_number": 4.41, "oxygen_bond_angstrom": 2.317, "share_of_its_oxygens_on_Si": 0.12, "share_of_its_oxygens_on_Hf": 0.5}}, "Si_O_Si_bridges": 47, "oxygens_on_one_Si": 2, "O_O_bonds": 0}, "HSE06_on_that_structure": {"vacuum_step_hafnia_less_silica_eV": 0.562, "slab_gap_eV": 4.11}, "structure_from_the_learned_potentials": {"cell_angstrom": [10.5, 10.5, 30.0], "elements": "O Si Si O O Si Si O O Si O O Si O O O O O Si O O O O O O O O O Si O O Si O O O Si Si O O O Si O O O Si O O Si O O Si Si Si O Si O O O O Si O O Si Si Si O Si Si O O O O Hf Hf O Hf Hf O O O Hf Hf O O O O O O O O O O Hf O O O Hf Hf Hf O O O O O O Hf O Hf O O O O O O O O O Hf Hf Hf O O O Hf O O O Hf O O Hf Hf Hf O O Hf O O Hf O O Hf O Hf Pm O Ac O O O Ac O Ac O Ac Ac O O Pm O Ac O O O", "tags": "10001011111010010011000010101010111011110000100001011100011010100010011012111211221212221212222112122111222112121122222121111112121121222211112211111111111111111111", "positions_angstrom": [[10.309, 0.09, 10.04], [2.773, 7.508, 6.14], [5.548, 6.995, 6.944], [3.584, 1.217, 7.885], [2.473, 2.176, 9.956], [3.217, 6.475, 8.651], [10.355, 5.024, 10.638], [2.754, 2.83, 12.403], [3.917, 10.446, 10.268], [4.43, 10.052, 11.763], [8.25, 2.539, 9.279], [2.497, 7.604, 7.74], [2.257, 1.437, 13.095], [8.548, 8.969, 5.982], [0.393, 4.509, 6.719], [8.694, 0.31, 12.196], [6.854, 7.806, 7.456], [10.115, 5.268, 9.082], [3.774, 1.333, 9.45], [5.116, 8.471, 15.308], [9.142, 8.653, 8.553], [6.147, 5.694, 6.183], [2.276, 0.732, 5.753], [8.913, 0.657, 7.52], [1.302, 4.389, 10.91], [10.33, 0.14, 5.375], [0.799, 0.903, 12.42], [8.212, 4.478, 7.426], [10.203, 10.493, 11.648], [4.796, 1.503, 5.603], [9.136, 4.131, 11.228], [2.027, 4.667, 6.673], [3.138, 6.771, 10.231], [5.975, 0.009, 12.082], [5.136, 2.151, 9.84], [0.05, 9.358, 8.973], [5.299, 3.764, 9.614], [10.285, 8.93, 12.123], [2.004, 7.684, 12.273], [4.463, 8.455, 11.866], [6.69, 4.342, 6.883], [7.545, 0.778, 5.259], [4.416, 7.71, 5.988], [2.776, 3.269, 6.263], [7.281, 0.694, 11.438], [5.593, 3.934, 8.026], [2.401, 5.958, 5.705], [9.656, 5.201, 7.534], [9.346, 6.672, 6.924], [7.274, 2.29, 11.689], [8.824, 0.057, 5.988], [2.631, 3.476, 10.918], [0.693, 7.787, 11.388], [0.873, 8.273, 9.863], [1.202, 10.078, 6.08], [2.55, 5.073, 8.161], [4.798, 6.534, 8.305], [10.253, 6.449, 11.441], [3.949, 4.287, 10.368], [6.364, 1.635, 6.016], [6.617, 4.373, 10.352], [6.475, 1.238, 7.598], [7.851, 3.362, 10.625], [3.366, 1.736, 6.37], [7.773, 1.135, 8.582], [0.888, 9.844, 7.671], [3.48, 7.134, 11.794], [8.456, 7.984, 7.248], [6.737, 3.186, 5.771], [3.998, 6.06, 12.814], [7.411, 0.22, 9.884], [1.851, 8.677, 5.487], [4.506, 3.675, 20.594], [4.568, 2.116, 24.315], [8.388, 1.569, 19.658], [7.88, 3.283, 20.569], [1.188, 8.192, 20.603], [2.817, 0.967, 24.739], [4.556, 4.953, 19.059], [7.933, 9.554, 19.151], [2.815, 10.033, 23.212], [6.321, 10.031, 23.21], [0.965, 4.163, 18.968], [4.568, 3.368, 22.733], [4.507, 10.18, 19.221], [6.32, 8.659, 24.68], [9.818, 8.658, 24.691], [8.079, 8.62, 22.728], [5.992, 2.319, 20.14], [2.816, 6.22, 24.74], [6.311, 9.861, 21.097], [4.568, 0.644, 22.924], [9.816, 4.778, 23.216], [8.068, 5.896, 22.92], [6.319, 0.966, 24.738], [2.762, 9.761, 21.099], [8.179, 8.212, 20.656], [4.568, 7.366, 24.312], [3.128, 6.534, 18.355], [1.06, 8.62, 22.728], [8.07, 3.37, 22.731], [8.301, 9.13, 14.892], [4.964, 7.546, 18.656], [6.359, 7.289, 20.713], [1.067, 0.647, 22.923], [2.815, 4.779, 23.218], [4.567, 5.893, 22.925], [1.251, 3.216, 20.64], [6.348, 4.637, 21.066], [6.32, 3.408, 24.686], [3.108, 2.241, 20.162], [8.07, 0.647, 22.92], [1.111, 9.499, 19.054], [9.811, 9.66, 21.01], [1.067, 3.369, 22.736], [2.814, 8.659, 24.68], [6.318, 6.218, 24.739], [8.07, 2.114, 24.314], [6.318, 4.78, 23.215], [6.389, 5.973, 19.05], [4.569, 8.618, 22.728], [2.767, 7.966, 16.989], [3.03, 7.309, 20.401], [6.447, 0.541, 19.315], [1.202, 9.47, 15.14], [9.685, 10.117, 17.243], [0.707, 1.471, 19.778], [8.07, 7.366, 24.311], [9.93, 7.062, 20.831], [9.814, 3.406, 24.69], [9.781, 0.125, 19.172], [2.596, 0.47, 19.319], [1.064, 7.367, 24.313], [2.741, 4.55, 21.159], [9.815, 6.214, 24.741], [9.818, 10.028, 23.214], [9.818, 0.963, 24.741], [1.066, 5.895, 22.925], [4.664, 8.558, 20.541], [9.798, 4.2, 20.961], [7.995, 4.455, 18.965], [9.904, 5.612, 19.245], [2.818, 3.409, 24.691], [1.067, 2.113, 24.318], [3.279, 9.975, 15.807], [9.549, 6.475, 14.788], [8.138, 7.423, 13.328], [10.038, 5.492, 17.242], [2.029, 1.645, 14.644], [9.867, 2.786, 15.801], [1.491, 3.339, 16.738], [2.517, 1.091, 17.429], [6.966, 8.75, 16.827], [6.474, 6.051, 17.036], [8.287, 4.7, 15.937], [9.887, 0.518, 15.081], [1.086, 6.848, 18.894], [8.277, 7.006, 18.916], [4.694, 6.27, 15.094], [6.808, 5.831, 14.266], [0.345, 7.758, 16.536], [3.42, 0.268, 12.844], [2.936, 5.268, 16.749], [6.392, 0.459, 17.368]]}, "structure_after_r2SCAN": {"cell_angstrom": [10.5, 10.5, 30.0], "elements": "O Si Si O O Si Si O O Si O O Si O O O O O Si O O O O O O O O O Si O O Si O O O Si Si O O O Si O O O Si O O Si O O Si Si Si O Si O O O O Si O O Si Si Si O Si Si O O O O Hf Hf O Hf Hf O O O Hf Hf O O O O O O O O O O Hf O O O Hf Hf Hf O O O O O O Hf O Hf O O O O O O O O O Hf Hf Hf O O O Hf O O O Hf O O Hf Hf Hf O O Hf O O Hf O O Hf O Hf Pm O Ac O O O Ac O Ac O Ac Ac O O Pm O Ac O O O", "tags": "10001011111010010011000010101010111011110000100001011100011010100010011012111211221212221212222112122111222112121122222121111112121121222211112211111111111111111111", "positions_angstrom": [[10.295, 0.094, 10.006], [2.773, 7.508, 6.14], [5.548, 6.995, 6.944], [3.584, 1.217, 7.885], [2.536, 2.023, 10.026], [3.217, 6.475, 8.651], [10.394, 4.958, 10.633], [2.75, 2.707, 12.458], [4.067, 10.301, 10.137], [4.481, 9.898, 11.676], [8.246, 2.536, 9.266], [2.497, 7.604, 7.74], [2.289, 1.244, 13.084], [8.548, 8.969, 5.982], [0.393, 4.509, 6.719], [8.708, 0.315, 12.168], [6.854, 7.806, 7.456], [10.115, 5.268, 9.082], [3.838, 1.242, 9.454], [4.775, 8.02, 15.231], [9.142, 8.653, 8.553], [6.147, 5.694, 6.183], [2.276, 0.732, 5.753], [8.913, 0.657, 7.52], [1.288, 4.213, 10.858], [10.33, 0.14, 5.375], [0.827, 0.804, 12.367], [8.212, 4.478, 7.426], [10.196, 10.448, 11.62], [4.796, 1.503, 5.603], [9.122, 4.123, 11.214], [2.027, 4.667, 6.673], [3.095, 6.695, 10.222], [5.998, -0.08, 12.031], [5.186, 2.098, 9.81], [0.05, 9.358, 8.973], [5.29, 3.717, 9.622], [10.197, 8.874, 12.043], [2.026, 7.785, 12.216], [4.537, 8.297, 11.77], [6.69, 4.342, 6.883], [7.545, 0.778, 5.259], [4.416, 7.71, 5.988], [2.776, 3.269, 6.263], [7.288, 0.648, 11.428], [5.593, 3.934, 8.026], [2.401, 5.958, 5.705], [9.656, 5.201, 7.534], [9.346, 6.672, 6.924], [7.254, 2.251, 11.673], [8.824, 0.057, 5.988], [2.643, 3.346, 10.975], [0.69, 7.778, 11.373], [0.867, 8.254, 9.829], [1.202, 10.078, 6.08], [2.55, 5.073, 8.161], [4.798, 6.534, 8.305], [10.364, 6.375, 11.423], [3.93, 4.186, 10.371], [6.364, 1.635, 6.016], [6.61, 4.347, 10.343], [6.475, 1.238, 7.598], [7.842, 3.334, 10.633], [3.366, 1.736, 6.37], [7.773, 1.135, 8.582], [0.888, 9.844, 7.671], [3.442, 7.06, 11.802], [8.456, 7.984, 7.248], [6.737, 3.186, 5.771], [3.794, 5.898, 12.777], [7.424, 0.199, 9.858], [1.851, 8.677, 5.487], [4.074, 3.135, 20.459], [4.134, 1.534, 24.184], [7.939, 1.042, 19.486], [7.446, 2.747, 20.402], [0.753, 7.666, 20.461], [2.383, 0.385, 24.608], [4.121, 4.412, 18.921], [7.499, 9.04, 18.996], [2.38, 9.451, 23.08], [5.886, 9.45, 23.079], [0.608, 3.723, 18.853], [4.133, 2.787, 22.602], [4.06, 9.639, 19.162], [5.886, 8.077, 24.549], [9.384, 8.076, 24.56], [7.644, 8.039, 22.597], [5.551, 1.802, 19.924], [2.381, 5.638, 24.609], [5.911, 9.299, 20.964], [4.134, 0.062, 22.793], [9.381, 4.196, 23.085], [7.633, 5.314, 22.789], [5.884, 0.385, 24.607], [2.307, 9.203, 20.992], [7.726, 7.693, 20.511], [4.133, 6.784, 24.181], [2.741, 6.044, 18.243], [0.625, 8.038, 22.597], [7.636, 2.789, 22.6], [8.079, 8.67, 14.619], [4.573, 7.012, 18.56], [5.936, 6.723, 20.61], [0.632, 0.065, 22.792], [2.38, 4.198, 23.087], [4.132, 5.312, 22.794], [0.813, 2.709, 20.494], [5.914, 4.075, 20.937], [5.885, 2.826, 24.555], [2.658, 1.704, 20.094], [7.635, 0.065, 22.788], [0.668, 9.0, 18.943], [9.367, 9.141, 20.876], [0.632, 2.787, 22.605], [2.379, 8.077, 24.548], [5.883, 5.636, 24.607], [7.635, 1.532, 24.182], [5.883, 4.198, 23.084], [5.971, 5.44, 18.905], [4.134, 8.037, 22.597], [2.437, 7.566, 16.987], [2.604, 6.778, 20.281], [5.986, -0.009, 19.162], [1.033, 9.054, 15.024], [9.272, 9.559, 17.095], [0.257, 0.995, 19.577], [7.635, 6.784, 24.18], [9.489, 6.54, 20.684], [9.379, 2.824, 24.558], [9.35, -0.395, 19.033], [2.157, -0.056, 19.244], [0.63, 6.785, 24.181], [2.317, 4.019, 21.037], [9.38, 5.633, 24.609], [9.383, 9.446, 23.082], [9.383, 0.381, 24.61], [0.631, 5.313, 22.793], [4.246, 8.0, 20.423], [9.364, 3.664, 20.823], [7.584, 3.935, 18.822], [9.494, 5.111, 19.098], [2.383, 2.827, 24.56], [0.632, 1.531, 24.187], [3.046, 9.469, 15.89], [9.265, 5.937, 14.564], [7.864, 6.923, 13.126], [9.615, 5.037, 17.114], [2.113, 1.304, 14.641], [9.647, 2.305, 15.65], [1.268, 2.844, 16.643], [2.217, 0.561, 17.372], [6.776, 8.24, 16.651], [6.025, 5.508, 16.873], [7.967, 4.185, 15.744], [9.688, 0.02, 14.953], [0.669, 6.368, 18.748], [7.818, 6.499, 18.777], [4.444, 5.862, 15.084], [6.484, 5.406, 14.134], [0.067, 7.249, 16.342], [3.419, 0.114, 12.663], [2.626, 4.899, 16.534], [5.833, -0.158, 17.23]]}, "notes_on_the_results": {"known_limit": "Where our DFT code holds a lanthanide's 4f shell in the core, it uses pslibrary's PAW files with an added f projector. That projector was set by agreement with VASP, so a repeat in VASP isn't wholly independent. "}, "run_times": ["melt and quench of 2 cells with the learned potential PET-MAD, 64 runs (164 atoms): 2,032 to 6,404 s each on 4 vCPUs (AMD EPYC, Intel Xeon).", "r²SCAN relaxation in our DFT code, 127 runs (164 atoms): 385 to 2,608 s each on 16 vCPUs (AMD EPYC, Intel Xeon).", "HSE06 single point in our DFT code, 4 runs (164 atoms): 927 to 1,540 s each on 16 vCPUs (AMD EPYC)."]}